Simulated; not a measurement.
{"formula": "NaGeTeO5", "space_group": "C2/c", "property": "optical response and colour of a metal", "method": {"name": "r²SCAN", "program": "dft", "known_error": "In our tests on 21 metals, its reflectance near 633 nm missed the measured one by 4 percentage points in the median, but by 19 to 28 in copper, TiN and AuAl₂, and in an earlier test by 38 in VN."}, "notes": ["The spectrum is that of independent particles, without local fields or spin–orbit coupling. The free electrons' damping isn't calculated, but taken as 0.1 eV. The transitions between bands are smeared by 0.1 eV, and their lifetimes, which would smooth peaks and dips, are left out.", "A reflectance is a flat surface's at normal incidence, and the colour is that of its mirror reflection in daylight. They and ε are means over polarisations. The film is free-standing and has that mean ε, and the sunlight is AM1.5G. The sphere is far smaller than the wavelength, and a value for a range is a mean over photon energy. The dip is the lowest clear local minimum from 390 to 750 nm, and its place is only rough."], "caution": "Some of these results are doubtful; see the notes after them.", "structure": {"cell": {"a": 6.891, "b": 9.005, "c": 7.505, "beta": 115.18}, "sites": [["Na", "4e", 0, 0.3307, 0.25], ["Ge", "4e", 0, 0.6833, 0.25], ["Te", "4a", 0, 0, 0], ["O", "4e", 0, 0.0717, 0.25], ["O", "8f", 0.109, 0.2071, 0.62], ["O", "8f", 0.1878, 0.4388, 0.9195]], "relaxed_in": "r²SCAN", "starting_structure": "a calculated one from the Alexandria database"}, "values": {"unscreened_plasma_energy_of_free_electrons_eV": null, "polarisation_of_plasmon_and_onset": "none, as they are those of the mean ε", "lowest_plasmon_eV": null, "interband_onset_eV": null, "reflectance_percent": {"450 nm": 12, "550 nm": 8, "633 nm": 7, "650 nm": 7}, "permittivity_at_633_nm": {"ε1": 2.7, "ε2": 0.19}, "dip_in_reflectance": {"wavelength_nm": 630, "reflectance_percent": 7}, "interband_ε2": {"0.5 eV": 15, "0.75 eV": 4.2, "1 eV": 1.4, "1.25 eV": 0.78, "1.5 eV": 0.55, "2 eV": 0.14, "3 eV": 0.25, "5 eV": 1.5}, "colour_CIELAB": {"L*": 35, "a*": 1, "b*": -11, "C*": 11}, "sunlight_absorbed_by_an_opaque_piece_percent": 78, "daylight_through_a_10_nm_film_percent": 97, "width_of_hyperbolic_range_eV": 1.13, "absorption_of_a_small_sphere_in_water_um2_per_um3": {"400 to 700 nm": 0.63, "700 to 1350 nm": 14}, "mean_interband_ε2_from_800_to_2500_nm": 3.3}, "ground_state": {"method": "r²SCAN", "program": "dft", "energy_above_hull_meV_per_atom": 111, "magnetic_order": "none"}, "notes_on_the_results": {"notes": ["In this method it is a semimetal, whose few free carriers depend on how the Fermi level is smeared. Their plasma energy comes out about 1.4 eV (2.2 at 4° from c, 0.9 along b and 0.6 nearly perpendicular to the bc plane), which is too rough to count as a value, and the plasmon gets none either.", "Up to 8 eV, the mean ε₂ of the transitions between bands has local peaks of 3.4 at 3.6 eV and 3.7 at 7.0 eV. It is already over 1 at 0.3 eV, the lowest energy that is looked at, so no onset is given. But it falls under 1 higher up. Counting only energies below 5 eV, it stays there longest from 1.14 eV, and that stretch ends at 3.22 eV.", "At 633 nm, by axis, ε is 0.80 + 0.14i at 5° from c, 3.3 + 0.24i along b and 4.1 + 0.20i nearly perpendicular to the bc plane. Depending on the polarisation, the reflectance runs from 0 to 11%, a contrast of 11 points.", "Between 0.5 and 5 eV, a small sphere of it in water absorbs with its most prominent peak at 1.34 eV, where its cross-section for each volume is 58 μm² per μm³ and ε is −3.4 + 0.83i for the polarisation that absorbs most. The sphere's plasmon needs ε₁ near −3.5 and a small ε₂.", "From 0.60 eV to 1.73 eV the crystal is hyperbolic: ε₁ is negative for one polarisation and positive for another, and in both larger in size than ε₂. The loss matters least at 1.28 eV, where ε is −4.2 + 1.0i at 3° from c and 3.6 + 0.41i nearly perpendicular to the bc plane. Its lower end is set by the positive ε₁, and just beyond it ε is 2.5 + 2.6i perpendicular to the bc plane. Its upper end is set by the negative ε₁, and just beyond it ε is −0.22 + 0.25i at 4° from c.", "The remaining notes are on the crystal's structure and ground state.", "By the formula's charges, its Te has a partly filled s shell, so in the real crystal those ions may split into two valences and open a gap. In our tests BaBiO₃, SrBiO₃ and BiO₂ were metals with one Bi site, but had gaps in lower forms with two."]}, "run_times": {"this_property": ["r²SCAN single point with independent-particle optics (16 atoms, 320 k-points, 80-point k-mesh for the optics, 137 bands, k·p interpolation between the k-points): 26 s on 16 vCPUs (Intel Xeon)."]}}